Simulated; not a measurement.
{"formula": "Ca2Ni3CuSi4", "space_group": "P-4m2", "property": "relaxed structure and formation energy", "method": {"name": "r²SCAN", "program": "dft", "known_error": "On alloys and other crystals with few anions or none in our tests, it missed measured formation enthalpies by 0.05 eV per atom and volumes by 1.5% on average. Its competing phases and elements may have used any of our builds. Put on one zero, their energies agreed within 0.13 meV per atom in nine of ten, but about one magnetic run in fifty ended in another state."}, "notes": ["A learned potential took the relaxation's first steps, and DFT finished it. No distortion of lower symmetry was looked for, except any that an order of spins or orbitals brings, so the crystal may be unstable against one.", "The hull is built from a list of measured and predicted phases of these elements, in the same method. Most of those were relaxed by a learned potential and then loosely by DFT, which in a few left the potential's cell as it was.", "In our tests the cohesive energies of 22 transition metals missed by 0.4 eV per atom on average, and a compound carries its elements' errors in proportion.", "The states at the Fermi level are averaged over about 0.1 eV.", "A label such as Ni1 counts that element's sites, in the structure's order.", "The formation energy is relative to fcc Ca, ferromagnetic fcc Ni, fcc Cu and diamond Si.", "Our list of phases has no other structure of this formula, so none was compared."], "values": {"formation_energy_eV_per_atom": -0.569, "energy_above_hull_meV_per_atom": 29, "cohesive_energy_eV_per_atom": 4.64, "band_gap_eV": 0.0, "states_at_fermi_level_per_eV_per_atom": 0.46, "unenhanced_sommerfeld_coefficient_mJ_per_K2_per_mol_of_atoms": 1.08, "density_g_per_cm3": 4.74, "volume_Å3_per_atom": 15.15, "magnetic_order": "none", "dimensions_of_bonding": 3, "is_polar": false, "nearest_neighbours_Å": {"Ni–Si": 2.32, "Cu–Si": 2.35, "Ca–Si": 3.04}, "neighbours": {"Ca": "8 Si (4 at 3.04 and 4 at 3.10 Å), 6 Ni (4 at 3.05 and 2 at 3.13 Å) and 2 Cu at 3.13 Å [1 more Si at 3.67 Å]", "Ni1": "4 Si at 2.35 Å, 4 Cu at 2.81 Å and 4 Ca at 3.13 Å", "Ni2": "5 Si (4 at 2.32 and 1 at 2.34 Å) and 4 Ca at 3.05 Å", "Cu": "4 Si at 2.35 Å, 4 Ni at 2.81 Å and 4 Ca at 3.13 Å", "Si1 and Si2": "4 Ni at 2.32 Å, 4 Si at 2.81 Å and 4 Ca at 3.10 Å", "Si3": "3 Ni (1 at 2.34 and 2 at 2.35 Å), 2 Cu at 2.35 Å and 4 Ca at 3.04 Å"}, "shortest_distances_of_other_pairs_Å": {"Ni–Ni": 3.69, "Ca–Ca": 3.97, "Cu–Cu": 3.97}, "lowest_mixture_of_other_formulas": [{"formula": "CaNi2Si2", "space_group": "I4/mmm", "share_of_atoms": 0.75, "formation_energy_eV_per_atom": -0.653, "structure_is_from": "the Materials Project"}, {"formula": "CaCu2Si2", "space_group": "I4/mmm", "share_of_atoms": 0.25, "formation_energy_eV_per_atom": -0.432, "structure_is_from": "the Materials Project"}], "energy_above_that_mixture_meV_per_atom": 29}, "structure": {"cell": {"a": 3.973, "c": 9.596}, "sites": [["Ca", "2g", 0, 0.5, 0.2514], ["Ni", "1a", 0, 0, 0], ["Ni", "2g", 0, 0.5, 0.6248], ["Cu", "1b", 0.5, 0.5, 0], ["Si", "1c", 0.5, 0.5, 0.5], ["Si", "1d", 0, 0, 0.5], ["Si", "2g", 0, 0.5, 0.869]], "relaxed_in": "r²SCAN", "before_relaxation": {"source": "a calculated one from the Alexandria database", "space_group": "P-4m2", "cell": {"a": 3.989, "c": 9.722}, "sites": [["Ca", "2g", 0, 0.5, 0.2515], ["Ni", "1a", 0, 0, 0], ["Ni", "2g", 0, 0.5, 0.6258], ["Cu", "1b", 0.5, 0.5, 0], ["Si", "1c", 0.5, 0.5, 0.5], ["Si", "1d", 0, 0, 0.5], ["Si", "2g", 0, 0.5, 0.8693]]}}, "notes_on_the_results": {"notes": ["No lower state came from starting with parallel or opposed spins."]}, "run_times": {"relaxation_and_ground_state": ["The learned potential PET-OMat, first guess at the structure, which DFT may not use (10 atoms): 9 s on 4 vCPUs (AMD EPYC).", "r²SCAN single point, 9 runs: from 10 s (10 atoms, 200 k-points, light settings) to 42 s (20 atoms, 100 k-points, spin-polarised, light settings) on 4 vCPUs (AMD EPYC), summing to 3.1 min.", "r²SCAN single point (20 atoms, 128 k-points, spin-polarised, light settings): 23 s on 16 vCPUs (AMD EPYC).", "r²SCAN relaxation (10 atoms, 256 k-points, 4 steps): 19 s on 4 vCPUs (AMD EPYC).", "r²SCAN single point with band energies (10 atoms, 294 k-points, bands at 156 k-points): 17 s on 16 vCPUs (AMD EPYC).", "Together these used 25 vCPU-minutes."]}}